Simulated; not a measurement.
{"formula": "BaSr(CO3)2", "space_group": "C2/c", "property": "elastic stiffness", "method": {"name": "r²SCAN, from the stresses under strains of about 1% with the atoms relaxed, at 0 K", "program": "dft", "known_error": "In our tests of r²SCAN on semiconductors and insulators without moments, the bulk modulus was typically 6% from the measured one (167 crystals), and the shear modulus 4%, mostly too high (57)."}, "notes": ["The constants are the independent ones, in Voigt's notation, with x along a and y in the plane of a and b.", "The first three moduli are a polycrystal's, as Hill's means of Reuss's and Voigt's bounds, and they give the sound speeds and the Debye temperature. The hydrostatic bulk modulus is a single crystal's, in the limit of zero pressure. The minimum conductivity is Cahill's estimate of what vibrations alone would carry in the same solid fully disordered, at high temperature, and isn't the crystal's.", "An elastically stable crystal can still have unstable vibrations.", "The remaining notes are on the crystal's structure and ground state.", "The gap in r²SCAN is typically 20 to 30% too narrow, by our tests."], "structure": {"cell": {"a": 8.672, "b": 10.243, "c": 7.024, "beta": 111.14}, "sites": [["Ba", "4e", 0, 0.1452, 0.25], ["Sr", "4e", 0, 0.5985, 0.25], ["C", "8f", 0.2475, 0.3802, 0.28], ["O", "8f", 0.1074, 0.3809, 0.1302], ["O", "8f", 0.1711, 0.2266, 0.6656], ["O", "8f", 0.1997, 0.0135, 0.6187]], "relaxed_in": "r²SCAN", "starting_structure": "a calculated one from the Alexandria database"}, "values": {"bulk_modulus_GPa": 61.0, "shear_modulus_GPa": 25.1, "young_modulus_GPa": 66.2, "poisson_ratio": 0.32, "elastically_stable": true, "elastic_constants_GPa": {"C11": 78.9, "C12": 55.3, "C13": 46.1, "C22": 101, "C23": 28.7, "C33": 120, "C44": 20.8, "C55": 24.7, "C66": 36.1, "C15": 6.9, "C25": -4.1, "C35": 19.0, "C46": 2.7}, "density_g_per_cm3": 3.94, "hydrostatic_bulk_modulus_GPa": 59.8, "bulk_modulus_bounds_GPa": [59.8, 62.3], "shear_modulus_bounds_GPa": [22.5, 27.7], "universal_anisotropy_index": 1.2, "bulk_over_shear_modulus": 2.43, "young_moduli_along_x_y_z_GPa": [39.8, 59.1, 83.8], "linear_compressibilities_along_x_y_z_per_TPa": [6.9, 4.33, 5.5], "longitudinal_sound_speed_km_per_s": 4.9, "transverse_sound_speed_km_per_s": 2.52, "mean_sound_speed_km_per_s": 2.83, "debye_temperature_K": 345, "minimum_lattice_thermal_conductivity_W_per_m_K": 0.93}, "ground_state": {"method": "r²SCAN", "program": "dft", "energy_above_hull_meV_per_atom": 15, "magnetic_order": "none"}, "run_times": {"this_property": ["r²SCAN relaxation in a fixed cell for the elastic constants, 9 runs (20 atoms, 84 k-points): from 12 s (3 steps) to 28 s (6 steps) on 16 vCPUs (AMD EPYC), summing to 3.0 min."]}}